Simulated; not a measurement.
{"formula": "Ca6RuO8", "space_group": "Fm-3m", "property": "a calculation that gave no result", "of": {"calculation": "the phonons' Boltzmann equation", "settings": {"functional": "r2SCAN", "temperature": 300, "grain": 100}}, "method": {"name": "the phonons' Boltzmann equation, for the crystal as relaxed in r²SCAN", "program": "dft"}, "notes": ["The remaining notes are on the crystal's structure and ground state.", "r²SCAN can choose the wrong magnetic order, or give one to a crystal that really has none."], "caution": "The crystal's structure or ground state is in some doubt; see the notes after the results.", "structure": {"cell": {"a": 9.431}, "sites": [["Ca", "24d", 0, 0.25, 0.25], ["Ru", "4a", 0, 0, 0], ["O", "8c", 0.25, 0.25, 0.25], ["O", "24e", 0.2183, 0, 0]], "relaxed_in": "r²SCAN", "starting_structure": "a calculated one, made by putting other elements into a structure from the Materials Project or the Crystallography Open Database and relaxing it with the learned potential PET-OMat"}, "ground_state": {"method": "r²SCAN", "program": "dft", "energy_above_hull_meV_per_atom": 10, "magnetic_order": "antiferromagnetic"}, "notes_on_the_results": {"notes": ["The conductivity isn't settled, since in 1 of the first 2 pairs of displaced supercells the electrons settled with other magnetic moments than the crystal's at rest.", "The remaining notes are on the crystal's structure and ground state.", "In its magnetic order, a distortion strains the crystal by up to 0.5% and shifts atoms by up to 0.05 Å, which is averaged out in the structure that is given.", "Without a U, the gap in r²SCAN of a compound with moments on an open d shell can be several times too narrow.", "The ground state leaves out spin–orbit coupling, which is strong on Ru, and can change or remove the moments, and with them the order and any gap."]}, "run_times": {"this_calculation": ["Drawing of randomly displaced supercells: 2 s on 4 vCPUs (Intel Xeon).", "r²SCAN single point, 4 runs (spin-polarised): from 3.5 min (90 atoms, 18 k-points) to 12 min (150 atoms, 12 k-points) on 16 vCPUs (AMD EPYC), summing to 27 min.", "Together these used 7.2 vCPU-hours."]}}